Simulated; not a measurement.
{"formula": "Cs2TlHg2F7", "space_group": "I4/mmm", "property": "effective masses", "method": {"name": "r²SCAN without spin–orbit coupling or phonons, as the bare bands' conductivity masses, averaged over each edge's carriers at 300 K", "program": "The DFT code and BoltzTraP2 26.3.1", "known_error": "In our tests against HSE06 with spin–orbit coupling, r²SCAN's mean masses were 8% off for the electrons of 12 semiconductors and 13% off for the holes of nine, which were mostly too light."}, "notes": ["A carrier's mass is the harmonic mean over directions.", "The distance to the next band is the least at one k-point, among the states within 0.1 eV of the edge.", "Spin–orbit coupling on its heavy atoms can change the masses markedly.", "Values are capped at 50 mₑ. A heavier mass is only rough, and the interpolation's noise can make it far too light.", "Coordinates of k are in the reciprocal axes of the conventional cell.", "The remaining notes are on the crystal's structure and ground state.", "Without spin–orbit coupling, the gap in r²SCAN of a halide of Tl or Pb is typically about 10% too narrow.", "With spin–orbit coupling a gap in r²SCAN is usually too narrow, so it needn't be nearer the real one than the gap without."], "caution": "Some of these results are doubtful; see the notes after them.", "values": {"electron_mass_mₑ": 0.81, "electron_masses_by_direction_mₑ": {"in the ab plane": 0.68, "along c": 1.3}, "electron_density_of_states_mass_mₑ": 0.82, "effective_density_of_conduction_states_at_300_K_per_cm3": 1.9e+19, "conduction_bottom_at": "Γ", "distance_to_the_next_conduction_band_eV": 0.51, "hole_mass_mₑ": 1.8, "hole_masses_by_direction_mₑ": {"in the ab plane": 1.2, "along c": "over 50"}, "hole_density_of_states_mass_mₑ": 10, "effective_density_of_valence_states_at_300_K_per_cm3": 8.5e+20, "valence_top_at": "zone-boundary point k = (0.5, 0.5, 0.5)", "distance_to_the_next_valence_band_eV": 0.0}, "structure": {"cell": {"a": 4.59, "c": 23.405}, "sites": [["Cs", "4e", 0, 0, 0.182], ["Tl", "2a", 0, 0, 0], ["Hg", "4e", 0, 0, 0.404], ["F", "2b", 0, 0, 0.5], ["F", "4e", 0, 0, 0.3077], ["F", "8g", 0, 0.5, 0.091]], "relaxed_in": "r²SCAN", "starting_structure": "a calculated one from the Alexandria database"}, "ground_state": {"method": "r²SCAN", "program": "dft", "energy_above_hull_meV_per_atom": 55, "magnetic_order": "none"}, "notes_on_the_results": {"notes": ["Holes, whose edge lies at the zone-boundary point k = (0.5, 0.5, 0.5): 1.19 mₑ in the ab plane and over 7700 along c, with a harmonic mean of 1.79. Their density-of-states mass, with all bands and valleys, is 10.4 mₑ. Two bands meet at the edge, to within 5 meV.", "HSE06 puts the valence top at zone-boundary point k = (0.5, 0.5, 0), so the holes' masses may differ from these."]}, "run_times": {"this_property": ["r²SCAN single point with band energies (12 atoms, 49 k-points, bands at 30 k-points): 12 s on 4 vCPUs (Intel Xeon).", "r²SCAN single point with band energies, 5 runs (12 atoms, 49 k-points): from 5 s (bands at 95 k-points) to 24 s (bands at 320 k-points) on 16 vCPUs, summing to 78 s.", "BoltzTraP2, band interpolation and Boltzmann transport (12 atoms, 4 bands, 520 irreducible k-points): 11 s on 4 vCPUs (AMD EPYC).", "Together these used 22 vCPU-minutes."]}}